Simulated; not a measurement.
{"formula": "Li4RhIrGa2", "space_group": "P-4m2", "property": "electric field gradients and quadrupole couplings", "method": {"name": "r²SCAN", "program": "dft", "known_error": "These runs use's own PAW data, which differ from the ground state's."}, "notes": ["The gradients are for atoms at rest. Vzz is the tensor's principal value of largest size. A coupling is the size of eQVzz/h, for the isotope's tabulated quadrupole moment Q (Stone, IAEA, INDC(NDS)-0833, 2021). A site's number counts its element's sites in the structure's order.", "Spin–orbit coupling is left out, which can move the gradients at and beside Ir. In our tests it moved some heavy elements' by next to nothing, and Bi's in Bi₂Se₃ by over half."], "caution": "Some of these results are doubtful; see the notes after them.", "values": {"sites": {"Li1": {"Vzz_1e21_V_per_m2": -0.02}, "Li2": {"Vzz_1e21_V_per_m2": 0.02}, "Li3": {"Vzz_1e21_V_per_m2": -0.02}, "Rh": {"Vzz_1e21_V_per_m2": null}, "Ir": {"Vzz_1e21_V_per_m2": -0.48, "asymmetry": 0.0, "Vzz_axis": "along c", "isotope": "191Ir", "quadrupole_coupling_size_MHz": 9.4, "highest_NQR_line_MHz": 4.7}, "Ga": {"Vzz_1e21_V_per_m2": 1.35, "asymmetry": 0.91, "isotope": "69Ga", "quadrupole_coupling_size_MHz": 5.58, "highest_NQR_line_MHz": 3.15}}}, "structure": {"cell": {"a": 4.199, "c": 5.943}, "sites": [["Li", "1a", 0, 0, 0], ["Li", "1c", 0.5, 0.5, 0.5], ["Li", "2g", 0, 0.5, 0.2483], ["Rh", "1b", 0.5, 0.5, 0], ["Ir", "1d", 0, 0, 0.5], ["Ga", "2g", 0, 0.5, 0.7474]], "relaxed_in": "r²SCAN", "starting_structure": "a calculated one from the Open Quantum Materials Database"}, "ground_state": {"method": "r²SCAN", "program": "dft", "energy_above_hull_meV_per_atom": 0, "magnetic_order": "none"}, "notes_on_the_results": {"notes": ["In 10²¹ V/m², Vzz comes out as +0.2 (asymmetry 0.00) at Rh. That isn't given as a value, since it changes much with the k-points.", "By Löwdin's projections in the DFT code, Ir's d orbitals hold 8.38 electrons, and dxy + dx²−y² − (dxz + dyz)/2 − dz² is −0.01, with z along the axis of Vzz. These counts move charge from anions to cations, so they compare only between sites with like neighbours, and to about 0.03 electron. A positive imbalance makes Vzz more positive, but uneven p orbitals, which aren't counted, often outweigh it.", "The gradient at Ir is less sure than the known error says.", "At Li1, Li2, Li3 and Ga, a coarser mesh of k-points may change the gradient by up to a quarter, or by 0.04 × 10²¹ V/m² where it is small.", "At Li1 the asymmetry comes out as 0.00, and 7Li's coupling and highest NQR line as 0.017 and 0.009 MHz. Only Vzz is given as a value, and it shows only that the gradient is near zero, since in a metal so small a one may be mostly the k-mesh's noise.", "At Li2 the asymmetry comes out as 0.00, and 7Li's coupling and highest NQR line as 0.018 and 0.009 MHz. Only Vzz is given as a value, and it shows only that the gradient is near zero, since in a metal so small a one may be mostly the k-mesh's noise.", "At Li3 the asymmetry comes out as 0.97, and 7Li's coupling and highest NQR line as 0.021 and 0.012 MHz. Only Vzz is given as a value, and it shows only that the gradient is near zero, since in a metal so small a one may be mostly the k-mesh's noise.", "Where the asymmetry is near 1, Vzz's sign and axis say little."]}, "run_times": {"this_property": ["r²SCAN single point with electric field gradients (8 atoms, 3,872 k-points): 96 s on 4 vCPUs (Intel Xeon).", "r²SCAN single point with electric field gradients on a coarser k-mesh as a check (8 atoms, 1,694 k-points): 22 s on 4 vCPUs (Intel Xeon).", "r²SCAN single point (8 atoms, 810 k-points): 28 s on 4 vCPUs (Intel Xeon).", "Together these used 9.7 vCPU-minutes."]}}